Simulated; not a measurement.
{"title": "On FeF₃(01-12) at its fivefold site, one Fe atom takes 3 Cl in exchange for the surface's halide", "sort": "ligand exchange", "process": "A model of a step in thermal atomic layer etching. Materials and reagents are varied systematically, so this pair needn't be a known or workable etch.", "surface": "FeF₃(01-12) at its fivefold site. The reacting atom is one of the top Fe atoms, chosen for its low coordination. It starts with 5 F as neighbours, of which no F is terminal.", "notation": "Each energy is that of its equation's right side less the left, so it's negative where energy is released. What isn't in square brackets is a gas.", "series": [{"series": "On fluorides and fluorinated surfaces, a metal atom takes 3 Cl in exchange for the surface's halide", "what_changes": "the surface", "here": "FeF₃(01-12) at its fivefold site"}, {"series": "On the fivefold site of the (01-12) face of a trifluoride of corner-sharing octahedra, a metal atom takes 3 Cl in exchange for the surface's halide", "what_changes": "the compound", "here": "FeF₃"}, {"series": "On FeF₃(01-12) at its fivefold site, one Fe atom takes 3 of an anionic ligand in exchange for the surface's halide", "what_changes": "the ligand", "here": "Cl"}, {"series": "On FeF₃(01-12) at its fivefold site, one Fe atom takes one Cl after another", "what_changes": "their number", "here": 3}, {"series": "On fluorides and fluorinated surfaces, a metal atom takes as many Cl as its valence", "what_changes": "the surface", "here": "FeF₃(01-12) at its fivefold site"}], "method": {"slab": "The slab was cut from the crystal, at r²SCAN+rVV10's lattice, as a stoichiometric and nonpolar one whose ending the learned potential PET-MAD chose. Both its sides were relaxed in r²SCAN+rVV10 before its lowest atoms were held. Its ions start in high spin, in an antiferromagnetic order. The searches for lower electronic states keep that order, and no Hubbard U is used. For this record DFT relaxed all but the 35 held atoms of the slab's 120 (Fe₃₀F₉₀), in a periodic cell of 11.30 by 11.76 Å at 87° (1.33 nm²) that is 30 Å high.", "dft": "Plane-wave PAW DFT in our DFT code, with a cutoff of 570 eV (around which the plane waves fade out), the Γ point alone, Gaussian smearing of 0.02 eV and a dipole correction. Each gas is one molecule in a box, at the same cutoff. Structures were converged on r²SCAN+rVV10's own forces, to 0.03 eV/Å unless a doubt says otherwise, by our optimiser, in which a learned potential only chooses the next point. Each energy is then a single point with a search for lower electronic states, magnetic ones included. The values in HSE06-D3(BJ), rev-vdW-DF2, RPBE and ωB97M-V are such single points on r²SCAN+rVV10's structures, and not those methods' own minima or saddles. RPBE has no dispersion term, so can put a state that dispersion binds, as it does a large adsorbed molecule, far too high.", "search": "Each changed surface was searched with the potential PET-MAD-S 1.6, learned from r²SCAN without spin, with D3(BJ) added, in 432 to 480 relaxations from random starts, short hot dynamics, ligands placed anew and hops of anions. That potential was shown Ga in place of Fe. The lowest forms were then annealed and ranked again by a second learned potential, for further starts. Only forms in which every ligand is whole and bonded to the reacting atom, and no other metal atom has moved by over 1.6 Å, were counted. Those counts include a deeper search, from new starts and with more moves of anions, for the surface with 2 Cl on its Fe atom and 2 F fewer, the surface with 3 Cl on its Fe atom and 3 F fewer and the surface without its Fe atom and 3 F. For the surface without its Fe atom and 3 F, with its other metal atoms free to change sites, DFT also relaxed a form that was found from another start. The vacancy was also searched without the limit on moves. More starts were then made from these states' forms and their relatives' (with other ligands, or more or fewer, on this slab or a like one), and most were first relaxed and ranked with a second learned potential. Such a start led DFT to the given form of [the surface with 3 Cl on its Fe atom and 3 F fewer]. This record's counts and times leave out that ranking, and the starts that weren't kept. Molecules' shapes and spins were searched with the learned potential OrbMol-v2. DFT relaxed the lowest one or few of each, and its own lowest is given. A lower form may exist.", "crystal": "The bulk crystal is FeF₃ in the space group R-3c, relaxed in r²SCAN+rVV10, with a 5×5×5 mesh of k-points. It starts as an antiferromagnet, and its largest moment in μB ends at 4.3 in HSE06-D3(BJ), 4.0 in RPBE, 4.0 in rev-vdW-DF2, 4.2 in r²SCAN+rVV10 and 4.3 in ωB97M-V."}, "known_errors": ["This sort missed our check against the temperatures at which chlorosilanes and TiCl₄ begin to etch fluoride powders, which tests only an order. Over 17 cases, the energy of an atom's whole removal from one flat face in r²SCAN+rVV10 put 28 of 38 like pairs (74%) in the measured order, where the mark was 75% and chance gives 50%. Those cases rest on seven slabs, and no other ligand or sort of surface was tested.", "A search with twice the effort and another seed led DFT to a form of one of the changed surfaces over 0.1 eV lower in 11 of 46 repeated cases (by up to 1.33 eV). Those repeats were made without any deeper search. On halides, slabs with 1.5 to 2.1 times the atoms changed 12 cases' energies by 0.076 eV on average (2.1% of their mean size), and by at most 0.22. VASP, on the same structures and where it found the same total moments, changed 26 cases' energies by 0.035 eV on average (1.3% of their mean size), and by at most 0.18. A finer k-mesh changed 24 cases' energies by 0.007 eV on average (0.2% of their mean size), and by at most 0.08.", "With two or more ligands on the atom, one search alone can miss a far lower form. ", "Molecules and crystals passed our check of the changes between like cases, against measured or tabulated enthalpies, which include the vibrations that these energies lack. r²SCAN+rVV10's mean errors, with their shares of the enthalpies' mean size, were 0.17 eV (5%) for 19 sublimations of halides, 0.10 eV (9%) for 13 gaseous dimers and adducts, 0.31 eV (33%) for 9 gas reactions that each exchange two to four F for Cl (half of it from InF₃ alone) and 0.33 eV (35%) for 4 reactions that form gaseous acetylacetonates. In the first two groups its values mostly lie above the enthalpies. On r²SCAN+rVV10's structures the four shares were 4, 8, 50 and 52% in HSE06-D3(BJ); 11, 10, 39 and 46% in rev-vdW-DF2; 43, 42, 41 and 53% in RPBE; 4, 5, 35 and 24% in ωB97M-V.", "Energies are electronic ones, extrapolated to no smearing, with no zero-point, thermal or entropy terms and no spin–orbit coupling. They hold for this slab and coverage, and the slab's size wasn't varied for this case.", "These are differences between minima. No barrier was calculated, nor any decomposition of the ligands, and each gas is the one written molecule, though some would condense or form larger ones."], "values": [{"quantity": "energy to take up the last ligand from its acid", "definition": "[the surface with 2 Cl on its Fe atom and 2 F fewer] + HCl → [the surface with 3 Cl on its Fe atom and 3 F fewer] + HF", "eV": {"r²SCAN+rVV10": 0.39, "HSE06-D3(BJ)": 0.33, "rev-vdW-DF2": 0.23, "ωB97M-V": 0.44}}, {"quantity": "energy for the atom to leave with its ligands", "definition": "[the surface with 3 Cl on its Fe atom and 3 F fewer] → [the surface without its Fe atom and 3 F] + FeCl₃", "eV": {"r²SCAN+rVV10": 3.48, "HSE06-D3(BJ)": 2.69, "rev-vdW-DF2": 2.45, "ωB97M-V": 3.54}}, {"quantity": "energy for the atom to leave as its plain halide", "definition": "[the starting surface] → [the surface without its Fe atom and 3 F] + FeF₃", "eV": {"r²SCAN+rVV10": 4.95, "HSE06-D3(BJ)": 4.42, "rev-vdW-DF2": 3.95, "RPBE": 2.6, "ωB97M-V": 4.93}, "agreement": "The 4 methods with dispersion agree on the sign, and span 1.00 eV, or 20% of r²SCAN+rVV10's value. RPBE, without dispersion, has the same sign as r²SCAN+rVV10."}, {"quantity": "energy of the whole removal from this site", "definition": "[the starting surface] + 3 HCl → [the surface without its Fe atom and 3 F] + FeCl₃ + 3 HF", "eV": {"r²SCAN+rVV10": 3.91, "HSE06-D3(BJ)": 3.31, "rev-vdW-DF2": 2.83, "RPBE": 1.55, "ωB97M-V": 4.06}, "agreement": "The 4 methods with dispersion agree on the sign, and span 1.23 eV, or 31% of r²SCAN+rVV10's value. RPBE, without dispersion, has the same sign as r²SCAN+rVV10."}, {"quantity": "energy of the vacancy's healing", "definition": "[the surface without its Fe atom and 3 F] → [the surface without its Fe atom and 3 F, with its other metal atoms free to change sites]", "eV": {"r²SCAN+rVV10": -0.5, "HSE06-D3(BJ)": -0.43, "rev-vdW-DF2": -0.14, "RPBE": -0.06, "ωB97M-V": -0.69}, "agreement": "The 4 methods with dispersion agree on the sign, and span 0.55 eV, or 110% of r²SCAN+rVV10's value. RPBE, without dispersion, has the same sign as r²SCAN+rVV10."}, {"quantity": "energy of the whole removal from the bulk crystal", "definition": "[one Fe atom's share of the bulk crystal] + 3 HCl → FeCl₃ + 3 HF", "eV": {"r²SCAN+rVV10": 1.98, "HSE06-D3(BJ)": 1.53, "rev-vdW-DF2": 1.18, "RPBE": 0.25, "ωB97M-V": 2.12}, "agreement": "The 4 methods with dispersion agree on the sign, and span 0.94 eV, or 47% of r²SCAN+rVV10's value. RPBE, without dispersion, has the same sign as r²SCAN+rVV10."}, {"quantity": "energy to take up the last ligand from another reagent", "definition": "[the surface with 2 Cl on its Fe atom and 2 F fewer] + SiCl₄ → [the surface with 3 Cl on its Fe atom and 3 F fewer] + SiFCl₃", "eV": {"r²SCAN+rVV10": -0.15, "HSE06-D3(BJ)": -0.1, "rev-vdW-DF2": -0.25, "RPBE": 0.01, "ωB97M-V": -0.08}, "agreement": "The 4 methods with dispersion agree on the sign, and span 0.17 eV, or 113% of r²SCAN+rVV10's value."}, {"quantity": "energy of the whole removal from this site by that reagent", "definition": "[the starting surface] + 3 SiCl₄ → [the surface without its Fe atom and 3 F] + FeCl₃ + 3 SiFCl₃", "eV": {"r²SCAN+rVV10": 2.28, "HSE06-D3(BJ)": 2.0, "rev-vdW-DF2": 1.39, "RPBE": 0.16, "ωB97M-V": 2.5}, "agreement": "The 4 methods with dispersion agree on the sign, and span 1.11 eV, or 49% of r²SCAN+rVV10's value. RPBE, without dispersion, has the same sign as r²SCAN+rVV10."}], "notes": ["In the search for the surface with 2 Cl on its Fe atom and 2 F fewer, the learned potential met a form 0.67 eV below its own lowest, in which a ligand was no longer bonded to the reacting atom, and which DFT didn't calculate. That form was passed over, so the state may be metastable.", "In the search for the surface with 3 Cl on its Fe atom and 3 F fewer, the learned potential met a form 0.28 eV below the given one, in which a ligand was no longer bonded to the reacting atom, and which DFT didn't calculate. That form was passed over, so the state may be metastable.", "With 3 Cl, 1 Cl lies under the surface, and no way there was calculated. So that state's energy isn't that of binding on top.", "The energies of leaving and removal are to the vacancy at the atom's own site. Adding the energy of healing gives them once its neighbours have moved.", "HSE06-D3(BJ)'s values are less sure, since the program warned of the starting surface, the surface with 2 Cl on its Fe atom and 2 F fewer, the surface with 3 Cl on its Fe atom and 3 F fewer, the surface without its Fe atom and 3 F and the surface without its Fe atom and 3 F, with its other metal atoms free to change sites (dispersion reference change).", "D3's coefficients for Fe switch near these structures, by a step of about 0.10 eV for each such atom, so HSE06-D3(BJ)'s values, and any that build on them, are less sure."], "states": {"about": "All of these are r²SCAN+rVV10's, unless a key names another method. An atom's number is its place in the cell, and a bonded neighbour is any atom within about 1.3 times the sum of the covalent radii. Atoms' moments are Hirshfeld's. A slab's gap and edges are those of the whole thin slab at its k-points, surface states and underside included, so they aren't the material's own. Where a molecule has no bound empty level, its LUMO is a state of its box. The dipole is the whole cell's, and is positive where its positive end is on top. Numbers differ from state to state. Positions are those of the reacting atom, its ligands and their bonded neighbours, or of the atoms around a vacancy, with the vacuum along +z.", "each": [{"state": "the starting surface", "formula": "Fe₃₀F₉₀", "bonded_neighbours_Å": {"Fe23": "F95 1.85, F96 1.88, F100 1.89, F94 1.89, F97 1.89"}, "bonds_that_tie_it_to_the_surface_Å": {"Fe23": [1.85, 1.88, 1.89, 1.89, 1.89]}, "bader_charges_e": {"Fe23": 2.07}, "moments_muB": {"cell": 0.0, "Fe23": -4.18, "sizes on the other Fe": "4.14 to 4.19"}, "gap_eV": {"r²SCAN+rVV10": 2.09, "HSE06-D3(BJ)": 4.4}, "band_edges_from_the_vacuum_eV": {"r²SCAN+rVV10": {"highest_filled": -9.23, "lowest_empty": -7.14}, "HSE06-D3(BJ)": {"highest_filled": -10.86, "lowest_empty": -6.45}}, "dipole_e_Å": 0.0, "positions_Å": "Fe23 5.42 10.26 14.96; F94 7.09 11.12 14.83; F95 4.79 10.45 13.23; F96 3.95 9.32 15.68; F97 6.34 8.61 14.84; F100 4.75 11.85 15.72"}, {"state": "the surface with 2 Cl on its Fe atom and 2 F fewer", "formula": "Fe₃₀Cl₂F₈₈", "other_starts_relaxed_by_dft_lie_higher_by_eV": [0.03, 0.45, 0.52], "bonded_neighbours_Å": {"Fe23": "F98 1.89, F95 1.90, F94 1.92, F93 1.96, Cl120 2.39, Cl119 2.53"}, "bonds_that_tie_it_to_the_surface_Å": {"Fe23": [1.89, 1.9, 1.92, 1.96]}, "ligands'_bonds_to_metal_atoms_Å": ["Cl: Cl119–Fe13 2.33, Cl119–Fe23 2.53", "Cl: Cl120–Fe23 2.39, Cl120–Fe29 2.38"], "rise_from_its_starting_place_Å": 0.18, "bader_charges_e": {"Fe23": 1.97, "Cl119": -0.52, "Cl120": -0.53, "sum over the ligands": -1.05}, "moments_muB": {"cell": 0.0, "Fe23": -4.13, "sizes on the other Fe": "4.14 to 4.19"}, "gap_eV": {"r²SCAN+rVV10": 1.92, "HSE06-D3(BJ)": 3.74}, "dipole_e_Å": 0.38}, {"state": "the surface with 3 Cl on its Fe atom and 3 F fewer", "formula": "Fe₃₀Cl₃F₈₇", "other_starts_relaxed_by_dft_lie_higher_by_eV": [0.72, 0.83, 1.02, 1.06], "bonded_neighbours_Å": {"Fe23": "F98 1.91, F95 1.91, F94 2.00, Cl120 2.30, Cl119 2.40, Cl118 2.46"}, "bonds_that_tie_it_to_the_surface_Å": {"Fe23": [1.91, 1.91, 2.0]}, "ligands'_bonds_to_metal_atoms_Å": ["Cl: Cl118–Fe13 2.37, Cl118–Fe23 2.46", "Cl: Cl119–Fe23 2.40, Cl119–Fe29 2.43", "Cl: Cl120–Fe22 2.38, Cl120–Fe23 2.30"], "rise_from_its_starting_place_Å": 0.56, "bader_charges_e": {"Fe23": 1.87, "Cl118": -0.53, "Cl119": -0.54, "Cl120": -0.51, "sum over the ligands": -1.57}, "moments_muB": {"cell": 0.0, "Fe23": -4.07, "sizes on the other Fe": "4.14 to 4.19"}, "gap_eV": {"r²SCAN+rVV10": 1.89, "HSE06-D3(BJ)": 3.63}, "band_edges_from_the_vacuum_eV": {"r²SCAN+rVV10": {"highest_filled": -8.68, "lowest_empty": -6.78}, "HSE06-D3(BJ)": {"highest_filled": -9.7, "lowest_empty": -6.07}}, "dipole_e_Å": 0.39, "positions_Å": "Fe13 8.74 11.41 15.34; Fe22 5.32 9.98 11.40; Fe23 5.60 10.42 15.52; Fe29 1.70 8.92 15.29; F94 7.04 11.32 14.47; F95 6.37 8.73 15.05; F98 4.78 12.07 15.99; Cl118 7.31 11.02 17.19; Cl119 3.74 9.32 16.54; Cl120 4.44 10.55 13.54"}, {"state": "HCl", "formula": "HCl", "bonded_neighbours_Å": {"H1": "Cl2 1.28"}, "bader_charges_e": {"H1": 0.29, "Cl2": -0.29}}, {"state": "HF", "formula": "HF", "bonded_neighbours_Å": {"H1": "F2 0.92"}, "bader_charges_e": {"H1": 0.72, "F2": -0.72}}, {"state": "the surface without its Fe atom and 3 F", "formula": "Fe₂₉F₈₇", "other_starts_relaxed_by_dft_lie_higher_by_eV": [0.0, 0.13, 0.16, 0.16], "bonded_neighbours_Å": {"F93": "Fe22 1.80", "F97": "Fe26 1.75", "F92": "Fe13 1.75", "Fe26": "F97 1.75, F104 1.88, F95 1.89, F103 1.94, F96 1.98", "Fe28": "F94 1.75, F68 1.89, F101 1.91, F85 1.93, F106 1.97", "Fe27": "F110 1.76, F100 1.96, F75 1.97, F60 2.00, F111 2.03, F71 2.11", "F94": "Fe28 1.75", "Fe13": "F92 1.75, F109 1.89, F67 1.93, F69 1.94, F77 1.96"}, "moments_muB": {"cell": 5.0, "sizes on the other Fe": "4.14 to 4.19"}, "gap_eV": {"r²SCAN+rVV10": 1.49, "HSE06-D3(BJ)": 3.69}, "dipole_e_Å": 0.44, "positions_Å": "Fe13 -2.15 11.47 15.41; Fe26 4.67 13.78 15.15; Fe27 6.14 6.64 15.28; Fe28 1.92 9.15 15.30; F92 -3.23 11.82 16.74; F93 4.73 10.49 13.12; F94 2.22 9.64 16.95; F97 4.28 12.87 16.60"}, {"state": "FeCl₃", "formula": "FeCl₃", "other_starts_relaxed_by_dft_lie_higher_by_eV": [0.0], "bonded_neighbours_Å": {"Fe1": "Cl4 2.12, Cl2 2.12, Cl3 2.12"}, "bader_charges_e": {"Fe1": 1.51, "Cl2": -0.51, "Cl3": -0.51, "Cl4": -0.51}, "moments_muB": {"molecule": 5.0, "Fe1": 3.97, "Cl2": 0.34, "Cl3": 0.34, "Cl4": 0.34}, "homo_lumo_gap_eV": {"r²SCAN+rVV10": 1.75, "HSE06-D3(BJ)": 3.43}, "positions_Å": "Fe1 7.77 7.56 8.32; Cl2 7.30 9.53 8.97; Cl3 6.71 6.70 6.70; Cl4 9.30 6.46 9.30"}, {"state": "FeF₃", "formula": "FeF₃", "other_starts_relaxed_by_dft_lie_higher_by_eV": [0.0], "bonded_neighbours_Å": {"Fe1": "F3 1.75, F4 1.75, F2 1.75"}, "bader_charges_e": {"Fe1": 1.92, "F4": -0.64}, "moments_muB": {"molecule": 5.0, "Fe1": 4.18, "F2": 0.27, "F3": 0.27, "F4": 0.27}}, {"state": "the surface without its Fe atom and 3 F, with its other metal atoms free to change sites", "formula": "Fe₂₉F₈₇", "other_starts_relaxed_by_dft_lie_higher_by_eV": [0.14, 0.26, 0.28, 0.29, 0.33, 0.39], "bonded_neighbours_Å": {"F93": "Fe28 1.97, Fe22 1.99", "Fe28": "F111 1.76, F85 1.95, F93 1.97, F94 2.02, F101 2.07, F108 2.11", "F94": "Fe27 1.92, Fe28 2.02", "F97": "Fe26 1.85, Fe29 2.14", "Fe26": "F104 1.85, F97 1.85, F96 1.92, F103 1.92, F95 1.93", "Fe27": "F110 1.91, F100 1.92, F94 1.92, F109 1.92, F75 1.97, F71 2.01", "Fe13": "F92 1.76, F66 1.95, F69 1.98, F67 2.00, F77 2.06, F68 2.13", "F92": "Fe13 1.76"}, "moments_muB": {"cell": 5.0, "sizes on the other Fe": "4.14 to 4.22"}, "gap_eV": {"r²SCAN+rVV10": 1.76, "HSE06-D3(BJ)": 3.96}, "dipole_e_Å": 0.37}, {"state": "SiCl₄", "formula": "SiCl₄", "bonded_neighbours_Å": {"Si1": "Cl3 2.02, Cl2 2.02, Cl5 2.02, Cl4 2.02"}, "bader_charges_e": {"Si1": 3.03, "Cl5": -0.76}}, {"state": "SiFCl₃", "formula": "SiCl₃F", "bonded_neighbours_Å": {"Si1": "F2 1.57, Cl3 2.01, Cl4 2.01, Cl5 2.01"}, "bader_charges_e": {"Si1": 3.14, "F2": -0.86, "Cl5": -0.76}}]}, "run_times": ["r²SCAN+rVV10 relaxation in our DFT code, with the learned potential PET-MAD choosing the steps, 22 runs (116 to 120 atoms): 211 to 1,350 s each on 16 vCPUs (AMD EPYC, AMD EPYC 9755, Intel Xeon).", "r²SCAN+rVV10 single point in our DFT code, with a search for lower electronic states, 22 runs (116 to 120 atoms): 109 to 452 s each on 16 vCPUs (AMD EPYC, AMD EPYC 9755, Intel Xeon, Intel Xeon 6975P-C, Intel Xeon Platinum 8488C).", "search for low forms with the learned potential PET-MAD and D3(BJ), 9 runs (116 to 120 atoms): 1,001 to 3,739 s each on 16 vCPUs (AMD EPYC, Intel Xeon).", "search for low forms with the learned potential PET-MAD and D3(BJ) (120 atoms): 2,115 s on 32 vCPUs (AMD EPYC).", "rev-vdW-DF2 single point in our DFT code, with a search for lower electronic states, 5 runs (116 to 120 atoms): 68 to 246 s each on 16 vCPUs (AMD EPYC, AMD EPYC 9755, Intel Xeon).", "RPBE single point in our DFT code, with a search for lower electronic states, 5 runs (116 to 120 atoms): 71 to 264 s each on 16 vCPUs (AMD EPYC, AMD EPYC 9755, Intel Xeon, Intel Xeon 6975P-C).", "HSE06-D3(BJ) single point in our DFT code, with a search for lower electronic states, 2 runs (116 to 120 atoms): 20 to 29 s each on one H200.", "ωB97M-V single point in our DFT code, with a search for lower electronic states, 2 runs (116 to 120 atoms): 37 to 46 s each on one H200.", "anneals by molecular dynamics, and relaxations with a learned potential, and not DFT, 4 runs (116 to 120 atoms): 102 to 143 s each on one shared H100.", "HSE06-D3(BJ) single point in our DFT code, with a search for lower electronic states, 3 runs (116 to 120 atoms): 18 to 22 s each on one H100.", "ωB97M-V single point in our DFT code, with a search for lower electronic states, 3 runs (116 to 120 atoms): 36 to 38 s each on one H100.", "search for a molecule's low forms with the learned potential OrbMol-v2, 6 runs (2 to 5 atoms): 9 to 37 s each on 8 vCPUs (AMD EPYC).", "r²SCAN+rVV10 relaxation of a molecule in our DFT code, with the learned potential OrbMol-v2 choosing the steps, 8 runs (2 to 5 atoms): 12 to 149 s each on 16 vCPUs (AMD EPYC, Intel Xeon).", "r²SCAN+rVV10 single point of a molecule in our DFT code, with a search for lower electronic states, 8 runs (2 to 5 atoms): 31 to 118 s each on 8 vCPUs (AMD EPYC, Intel Xeon).", "rev-vdW-DF2 single point of a molecule in our DFT code, with a search for lower electronic states, 6 runs (2 to 5 atoms): 18 to 64 s each on 8 vCPUs (AMD EPYC, Intel Xeon).", "RPBE single point of a molecule in our DFT code, with a search for lower electronic states, 6 runs (2 to 5 atoms): 9 to 37 s each on 8 vCPUs (AMD EPYC, Intel Xeon).", "HSE06-D3(BJ) single point of a molecule in our DFT code, with a search for lower electronic states, 4 runs (2 to 5 atoms): 17 to 28 s each on 8 vCPUs (AMD EPYC).", "ωB97M-V single point of a molecule in our DFT code, with a search for lower electronic states, 4 runs (2 to 5 atoms): 60 to 99 s each on 8 vCPUs (AMD EPYC).", "HSE06-D3(BJ) single point of a molecule in our DFT code, with a search for lower electronic states (4 atoms): 10 s on one H100.", "ωB97M-V single point of a molecule in our DFT code, with a search for lower electronic states (4 atoms): 17 s on one H100.", "HSE06-D3(BJ) single point of a molecule in our DFT code, with a search for lower electronic states (4 atoms): 14 s on one H200.", "ωB97M-V single point of a molecule in our DFT code, with a search for lower electronic states (4 atoms): 18 s on one H200.", "r²SCAN+rVV10 single point of the bulk crystal in our DFT code, with a search for lower electronic states (8 atoms): 15 s on 16 vCPUs (AMD EPYC).", "rev-vdW-DF2 single point of the bulk crystal in our DFT code, with a search for lower electronic states (8 atoms): 7 s on 16 vCPUs (AMD EPYC).", "RPBE single point of the bulk crystal in our DFT code, with a search for lower electronic states (8 atoms): 6 s on 16 vCPUs (AMD EPYC).", "HSE06-D3(BJ) single point of the bulk crystal in our DFT code, with a search for lower electronic states (8 atoms): 17 s on one H200.", "ωB97M-V single point of the bulk crystal in our DFT code, with a search for lower electronic states (8 atoms): 22 s on one H200."]}